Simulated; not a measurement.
{"material": "amorphous SiO₂/largely crystalline HfO₂ with an oxide layer of 50% Nb and 50% Y", "family": "dipole layers between amorphous silica and largely crystalline hafnia", "design": {"dopant": "Nb", "codopant": "Y", "share": 50}, "added_cations_1e14_per_cm2": {"Nb": 3.63, "Y": 3.63}, "method": "Learned potentials made this structure. NEP89 quenched the two films, and PET-MAD relaxed them, and then, with every mass set to 25 u, melted the middle of the stack at 5000 K, held it at 3200 K for 4.5 ps, cooled it to 1400 K in 9 ps and then to 100 K, and relaxed it. r²SCAN at 500 eV (PAW, Γ point, dipole correction) then relaxed it for up to 12 steps, towards 0.12 eV/Å. Atoms tagged 0 stayed where the potentials put them, and those tagged 2 moved as one body. The undoped stacks' and crystalline oxides' values were calculated beforehand in the DFT code, with the same PAW files. A threshold shift is the vacuum step of a blank, which is the same stack with a layer of HfO₂, less this stack's.", "check_against_measurements": "This method missed its check: for six elements, differences between mean shifts were 0.32 V off, where 0.25 was allowed and predicting no change gives 0.44. That supports a large change's direction, and not its size. The other quantities are unchecked. No measured shift was compared for Nb. Measured with Y alone, in other stacks: −0.14 V for 0.1 nm of its oxide, and −0.22 V for 0.7 nm (Zheng et al., IEEE Transactions on Electron Devices, 2022).", "limits": "There is no silicon channel, gate metal or fixed charge, and the layer was put at the interface by hand. The potentials have no explicit long-range electrostatics. PET-MAD's energies favour large dipoles more than r²SCAN's do, so it probably exaggerates differences between layers. The slab's free faces can set its gap. The melt's height is fixed by an assumed volume for each oxide, which the added thickness mostly repeats.", "note": "This is one small glass. Its step scatters from glass to glass by 0.6 to 1.2 V, depending on the layer, so only the mean of many is a prediction. A state's shares are as the DFT code divides it among the atoms, and another division would give other shares.", "zero_of_the_shifts": "The blank only adds HfO₂ to HfO₂, which should shift nothing, yet its vacuum step lies 0.26 ± 0.05 V from that of the stack with no layer, for an unknown cause. So the zero of these shifts is unsure by about that much, and those from the blank were mostly more negative than the measured ones. This layer's mean shift is negative from the blank and positive from the stack with no layer, so the calculation doesn't show which way it moves a threshold.", "threshold_shift_of_all_cells_V": {"mean": -0.158, "standard_error": 0.061, "cells": 126, "mean_from_the_stack_with_no_layer": 0.104}, "r2SCAN": {"vacuum_step_hafnia_less_silica_eV": -0.314, "slab_gap_eV": 3.29, "highest_filled_state_shares": {"O": 0.95, "Si": 0.0, "Hf": 0.04, "Nb": 0.0, "Y": 0.0}, "lowest_empty_state_shares": {"O": 0.35, "Si": 0.03, "Hf": 0.01, "Nb": 0.59, "Y": 0.02}, "threshold_shift_V": -1.103, "largest_force_left_eV_per_angstrom": 0.095, "dopants": {"Nb": {"effective_coordination_number": 4.47, "oxygen_bond_angstrom": 1.906, "share_of_its_oxygens_on_Si": 0.47, "share_of_its_oxygens_on_Hf": 0.26}, "Y": {"effective_coordination_number": 6.31, "oxygen_bond_angstrom": 2.333, "share_of_its_oxygens_on_Si": 0.55, "share_of_its_oxygens_on_Hf": 0.36}}, "Si_O_Si_bridges": 40, "oxygens_on_one_Si": 16, "O_O_bonds": 0}, "structure_from_the_learned_potentials": {"cell_angstrom": [10.5, 10.5, 30.0], "elements": "O O O O O O Si O O O O O Si Si O O Si O O Si O O Si Si O O O Si O Si Si O O O O O Si O O O Si O O Si Si Si O Si Si Si Si Si O O Si Si O O O O O Si O O Si O O O O O O O Hf O Hf Hf O Hf Hf Hf O Hf O O O O O O O Hf Hf O Hf Hf O O O O Hf O O O Hf O O O O Hf O O O O O Hf O O O Hf Hf Hf O Hf O O O Hf Hf O O O O O O O O O O Hf Hf O O O Hf O Nb O Y O Y O O O Nb O Nb O O O O O O Nb O O O O Y Y", "tags": "110111010000111101000011111101010110011010100010111110011111100110000001211121212222122121212111212211212112111221112111122221221122122221211122111111111111111111111111", "positions_angstrom": [[5.568, 3.992, 13.97], [5.743, 7.588, 11.237], [5.738, 10.232, 6.516], [6.792, 4.754, 18.914], [3.617, 4.03, 15.911], [6.719, 0.476, 11.239], [6.43, 6.566, 7.744], [1.431, 5.298, 11.966], [1.25, 0.537, 7.629], [0.655, 1.933, 5.508], [3.642, 8.702, 6.954], [6.142, 5.999, 9.266], [3.719, 3.018, 17.22], [4.971, 6.598, 10.242], [10.06, 1.312, 9.272], [5.209, 10.025, 17.346], [0.728, 7.141, 8.145], [2.205, 1.678, 9.748], [9.621, 7.134, 5.598], [8.644, 1.46, 8.483], [10.139, 5.967, 7.902], [3.02, 0.403, 5.836], [2.754, 6.191, 12.139], [10.094, 0.106, 12.42], [9.333, 7.942, 14.863], [9.199, 1.35, 11.758], [0.646, 9.752, 11.531], [2.25, 8.694, 17.075], [0.461, 9.756, 5.403], [6.056, 7.846, 12.786], [0.999, 1.764, 8.665], [4.002, 5.677, 11.192], [2.16, 6.698, 7.492], [0.827, 7.474, 9.752], [7.18, 2.863, 12.213], [4.944, 6.432, 7.029], [1.363, 0.512, 6.012], [7.788, 2.282, 9.622], [1.158, 7.571, 17.455], [7.773, 0.113, 8.257], [3.198, 0.354, 9.749], [8.379, 9.39, 6.086], [3.098, 5.954, 13.723], [7.14, 9.61, 7.143], [4.124, 10.233, 6.893], [3.674, 7.267, 7.664], [5.122, 1.487, 13.082], [10.28, 2.947, 6.493], [1.504, 8.583, 10.739], [9.124, 8.043, 13.294], [5.353, 0.227, 12.094], [7.713, 1.743, 11.139], [10.148, 7.08, 12.501], [0.056, 8.493, 7.549], [9.87, 8.713, 6.096], [6.221, 2.556, 13.546], [10.444, 9.651, 18.906], [2.433, 7.761, 11.807], [4.118, 0.26, 11.066], [2.758, 9.405, 18.476], [0.107, 0.839, 13.763], [9.252, 5.818, 6.546], [8.962, 2.128, 7.031], [9.491, 4.416, 12.298], [0.036, 5.499, 12.795], [9.746, 4.379, 5.902], [3.961, 7.389, 9.26], [6.796, 8.162, 7.807], [7.65, 5.815, 6.951], [4.055, 0.388, 8.387], [0.745, 3.134, 7.809], [2.35, 9.496, 9.72], [5.172, 6.696, 23.067], [8.679, 1.786, 20.968], [5.369, 0.671, 19.064], [8.591, 5.782, 18.886], [5.171, 2.812, 24.54], [7.013, 8.385, 20.399], [3.421, 4.108, 24.17], [1.598, 0.407, 19.394], [1.672, 2.813, 24.542], [6.923, 9.359, 24.168], [10.422, 0.329, 22.782], [6.921, 2.858, 22.586], [8.782, 4.274, 20.439], [5.174, 8.064, 24.538], [5.171, 0.004, 24.592], [5.161, 2.288, 17.306], [3.42, 2.857, 22.585], [1.752, 5.789, 18.856], [3.422, 9.358, 24.168], [8.474, 6.881, 20.951], [6.919, 4.108, 24.17], [10.419, 3.104, 20.53], [1.658, 9.525, 20.81], [3.655, 4.117, 18.523], [3.422, 0.33, 22.778], [8.684, 0.47, 17.233], [8.67, 6.694, 23.068], [10.425, 8.109, 22.582], [4.907, 9.554, 20.332], [8.766, 9.496, 20.873], [10.422, 9.356, 24.169], [1.666, 4.178, 20.183], [3.423, 5.581, 22.781], [10.441, 6.218, 19.423], [5.292, 1.785, 20.885], [1.671, 6.694, 23.066], [0.018, 1.72, 19.096], [0.137, 5.273, 14.432], [8.289, 4.211, 15.29], [8.672, 8.063, 24.539], [8.671, 0.005, 24.597], [6.973, 3.25, 20.511], [3.452, 6.864, 18.918], [7.114, 1.961, 18.965], [10.422, 2.856, 22.588], [8.783, 0.447, 19.317], [10.257, 8.141, 20.416], [3.417, 2.987, 20.492], [5.582, 9.385, 12.989], [5.173, 1.445, 23.067], [3.423, 8.108, 22.583], [1.671, 5.254, 24.593], [5.171, 5.254, 24.595], [5.07, 5.684, 19.33], [1.671, 1.444, 23.07], [8.673, 2.814, 24.543], [6.045, 7.426, 18.601], [5.064, 4.262, 20.75], [8.668, 5.254, 24.596], [6.92, 5.58, 22.78], [1.723, 6.976, 20.883], [6.925, 8.109, 22.582], [1.671, 8.063, 24.537], [6.924, 0.332, 22.78], [1.672, 0.004, 24.595], [3.314, 8.34, 20.457], [10.42, 4.108, 24.172], [1.682, 1.765, 21.013], [5.203, 6.96, 20.929], [9.067, 6.24, 16.86], [8.674, 1.446, 23.071], [10.419, 5.581, 22.782], [4.474, 5.283, 14.832], [0.074, 2.737, 15.543], [9.246, 2.849, 13.707], [3.566, 8.123, 16.275], [9.496, 8.71, 16.948], [8.568, 7.876, 18.803], [9.173, 3.878, 17.777], [6.971, 8.298, 16.055], [1.43, 1.236, 15.48], [7.629, 7.421, 13.037], [10.145, 4.589, 16.267], [7.255, 1.938, 14.604], [1.235, 4.842, 17.181], [7.014, 9.989, 19.198], [8.948, 9.529, 12.742], [1.378, 9.889, 16.265], [3.407, 1.434, 19.212], [5.409, 8.27, 16.994], [2.386, 2.063, 16.986], [5.478, 5.994, 16.27], [2.698, 1.383, 14.364], [5.496, 6.814, 13.876], [7.564, 6.328, 15.175], [7.595, 2.387, 16.808]]}, "structure_after_r2SCAN": {"cell_angstrom": [10.5, 10.5, 30.0], "elements": "O O O O O O Si O O O O O Si Si O O Si O O Si O O Si Si O O O Si O Si Si O O O O O Si O O O Si O O Si Si Si O Si Si Si Si Si O O Si Si O O O O O Si O O Si O O O O O O O Hf O Hf Hf O Hf Hf Hf O Hf O O O O O O O Hf Hf O Hf Hf O O O O Hf O O O Hf O O O O Hf O O O O O Hf O O O Hf Hf Hf O Hf O O O Hf Hf O O O O O O O O O O Hf Hf O O O Hf O Nb O Y O Y O O O Nb O Nb O O O O O O Nb O O O O Y Y", "tags": "110111010000111101000011111101010110011010100010111110011111100110000001211121212222122121212111212211212112111221112111122221221122122221211122111111111111111111111111", "positions_angstrom": [[5.556, 4.067, 13.935], [5.731, 7.643, 11.205], [5.738, 10.232, 6.516], [6.737, 4.878, 18.869], [3.594, 4.093, 15.858], [6.685, 0.541, 11.198], [6.43, 6.566, 7.744], [1.419, 5.325, 11.893], [1.25, 0.537, 7.629], [0.655, 1.933, 5.508], [3.642, 8.702, 6.954], [6.142, 5.999, 9.266], [3.673, 3.092, 17.172], [4.977, 6.612, 10.242], [10.061, 1.3, 9.263], [5.159, 10.098, 17.292], [0.728, 7.141, 8.145], [2.205, 1.687, 9.739], [9.621, 7.134, 5.598], [8.644, 1.46, 8.483], [10.139, 5.967, 7.902], [3.02, 0.403, 5.836], [2.736, 6.217, 12.113], [10.068, 0.152, 12.385], [9.331, 7.978, 14.806], [9.162, 1.389, 11.724], [0.632, 9.789, 11.505], [2.206, 8.801, 17.01], [0.461, 9.756, 5.403], [6.04, 7.905, 12.756], [0.999, 1.764, 8.665], [4.008, 5.701, 11.196], [2.16, 6.698, 7.492], [0.816, 7.487, 9.744], [7.143, 2.933, 12.157], [4.944, 6.432, 7.029], [1.363, 0.512, 6.012], [7.788, 2.321, 9.582], [1.104, 7.686, 17.399], [7.773, 0.113, 8.257], [3.191, 0.36, 9.746], [8.379, 9.39, 6.086], [3.049, 6.0, 13.696], [7.14, 9.61, 7.143], [4.124, 10.233, 6.893], [3.674, 7.267, 7.664], [5.099, 1.55, 13.058], [10.28, 2.947, 6.493], [1.485, 8.608, 10.728], [9.109, 8.07, 13.242], [5.34, 0.286, 12.081], [7.686, 1.802, 11.108], [10.116, 7.1, 12.436], [0.056, 8.493, 7.549], [9.87, 8.713, 6.096], [6.199, 2.63, 13.503], [10.394, 9.762, 18.85], [2.421, 7.79, 11.788], [4.092, 0.278, 11.07], [2.701, 9.517, 18.41], [0.077, 0.9, 13.715], [9.252, 5.818, 6.546], [8.962, 2.128, 7.031], [9.478, 4.429, 12.169], [0.006, 5.514, 12.7], [9.746, 4.379, 5.902], [3.961, 7.389, 9.26], [6.796, 8.162, 7.807], [7.65, 5.815, 6.951], [4.055, 0.388, 8.387], [0.745, 3.134, 7.809], [2.341, 9.506, 9.702], [5.103, 6.849, 23.0], [8.615, 1.921, 20.901], [5.318, 0.788, 18.991], [8.523, 5.916, 18.842], [5.102, 2.965, 24.474], [6.93, 8.519, 20.336], [3.352, 4.261, 24.104], [1.54, 0.529, 19.328], [1.603, 2.966, 24.476], [6.854, 9.512, 24.101], [10.353, 0.482, 22.715], [6.852, 3.012, 22.519], [8.727, 4.405, 20.376], [5.105, 8.218, 24.472], [5.102, 0.158, 24.526], [5.107, 2.346, 17.238], [3.351, 3.011, 22.519], [1.673, 5.937, 18.785], [3.353, 9.512, 24.101], [8.398, 7.02, 20.876], [6.85, 4.262, 24.104], [10.359, 3.231, 20.461], [1.621, 9.68, 20.756], [3.622, 4.196, 18.456], [3.353, 0.484, 22.712], [8.636, 0.548, 17.174], [8.601, 6.848, 23.002], [10.356, 8.262, 22.515], [4.855, 9.672, 20.269], [8.708, 9.624, 20.811], [10.353, 9.509, 24.103], [1.598, 4.308, 20.088], [3.354, 5.734, 22.714], [10.371, 6.352, 19.365], [5.237, 1.922, 20.8], [1.602, 6.848, 22.999], [-0.046, 1.836, 19.036], [0.077, 5.25, 14.329], [8.241, 4.29, 15.242], [8.603, 8.217, 24.472], [8.602, 0.158, 24.531], [6.913, 3.375, 20.443], [3.391, 6.97, 18.87], [7.068, 2.081, 18.894], [10.354, 3.009, 22.522], [8.73, 0.558, 19.274], [10.195, 8.274, 20.355], [3.351, 3.112, 20.426], [5.59, 9.448, 12.969], [5.104, 1.598, 23.001], [3.354, 8.261, 22.517], [1.602, 5.407, 24.527], [5.102, 5.408, 24.528], [5.007, 5.793, 19.272], [1.603, 1.598, 23.003], [8.604, 2.967, 24.476], [5.988, 7.537, 18.531], [4.992, 4.394, 20.7], [8.599, 5.407, 24.53], [6.851, 5.734, 22.714], [1.653, 7.123, 20.802], [6.856, 8.262, 22.516], [1.602, 8.216, 24.47], [6.855, 0.486, 22.713], [1.604, 0.157, 24.529], [3.262, 8.469, 20.394], [10.352, 4.262, 24.105], [1.612, 1.908, 20.94], [5.138, 7.094, 20.862], [9.018, 6.323, 16.806], [8.605, 1.599, 23.004], [10.35, 5.734, 22.716], [4.441, 5.353, 14.796], [-0.015, 2.786, 15.545], [9.231, 2.936, 13.664], [3.509, 8.199, 16.219], [9.442, 8.82, 16.887], [8.503, 8.007, 18.726], [9.131, 3.965, 17.733], [6.933, 8.384, 15.977], [1.383, 1.345, 15.429], [7.605, 7.463, 13.0], [10.092, 4.665, 16.238], [7.253, 2.009, 14.539], [1.195, 4.966, 17.098], [6.957, 10.12, 19.147], [8.934, 9.557, 12.689], [1.349, 9.982, 16.183], [3.351, 1.547, 19.159], [5.367, 8.354, 16.914], [2.325, 2.151, 16.948], [5.426, 6.081, 16.234], [2.627, 1.591, 14.305], [5.447, 6.888, 13.838], [7.528, 6.394, 15.138], [7.577, 2.449, 16.745]]}, "run_times": ["melt and quench of 2 cells with the learned potential PET-MAD, 64 runs (168 atoms): 2,430 to 6,181 s each on 4 vCPUs (AMD EPYC, Intel Xeon).", "r²SCAN relaxation, 128 runs (168 atoms): 105 to 1,023 s each on 16 vCPUs (AMD EPYC, Intel Xeon).", "HSE06 single point, 4 runs (168 atoms): 433 to 1,474 s each on 16 vCPUs (AMD EPYC, Intel Xeon)."]}